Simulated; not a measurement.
{"formula": "Ti2CoNiPt2Al2", "space_group": "P-4m2", "property": "altermagnetism and spin splitting", "method": {"name": "r²SCAN", "program": "dft", "known_error": "Its classing of a given order agreed with a second analysis for all 137 antiferromagnets in our tests, so it is as sure as the calculated order and structure."}, "notes": ["These values belong to the calculated collinear order, which may well not be the real one, and another order would have others.", "The values leave out spin–orbit coupling.", "The remaining notes are on the crystal's structure and ground state.", "r²SCAN can give a metal moments that are too large, or that the real one lacks, and can choose the wrong order."], "caution": "The crystal's structure or ground state is in some doubt; see the notes after the results.", "structure": {"cell": {"a": 4.311, "c": 5.994}, "sites": [["Ti", "2g", 0, 0.5, 0.2524], ["Co", "1a", 0, 0, 0], ["Ni", "1c", 0.5, 0.5, 0.5], ["Pt", "1b", 0.5, 0.5, 0], ["Pt", "1d", 0, 0, 0.5], ["Al", "2g", 0, 0.5, 0.75]], "relaxed_in": "r²SCAN", "starting_structure": "a calculated one from the Open Quantum Materials Database"}, "values": {"is_altermagnet": false, "largest_spin_moment_within_a_sphere_μB": 1.69}, "ground_state": {"method": "r²SCAN", "program": "dft", "energy_above_hull_meV_per_atom": 0, "magnetic_order": "antiferromagnetic", "kind_of_order_is_decided_in_this_method": false}, "notes_on_the_results": {"notes": ["In the calculated order, spins are opposed in half of the Co–Co pairs at 4.31 Å and in none at 5.99 Å. The real crystal's pattern can be another.", "It isn't an altermagnet, since a translation takes one spin's atoms to the other's, which makes the two spins' bands the same at every k-point. None of the orders that were searched is one.", "The remaining notes are on the crystal's structure and ground state.", "The magnetic order is undecided, since the lowest states are too close to rank with confidence."]}}